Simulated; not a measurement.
{"formula": "CaFeIr", "space_group": "Imma", "property": "altermagnetism and spin splitting", "method": {"name": "r²SCAN", "program": "dft", "known_error": "Its classing of a given order agreed with a second analysis for all 137 antiferromagnets in our tests, so it is as sure as the calculated order and structure."}, "notes": ["The values leave out spin–orbit coupling.", "The remaining notes are on the crystal's structure and ground state.", "r²SCAN puts the magnetic metals Cr, Fe and Co too low in energy beside many of their compounds, so one that has been made can seem unstable, most of all where that element is among its competing phases.", "r²SCAN can give a metal moments that are too large, or that the real one lacks, and can choose the wrong order."], "caution": "The crystal's structure or ground state is in some doubt; see the notes after the results.", "structure": {"cell": {"a": 5.186, "b": 5.569, "c": 7.213}, "sites": [["Ca", "4e", 0, 0.25, 0.629], ["Fe", "4c", 0.25, 0.25, 0.25], ["Ir", "4a", 0, 0, 0]], "relaxed_in": "r²SCAN", "starting_structure": "a calculated one from the Alexandria database"}, "values": {"is_altermagnet": false, "largest_spin_moment_within_a_sphere_μB": 2.99, "best_other_order_less_best_altermagnet_meV_per_magnetic_atom": -103}, "ground_state": {"method": "r²SCAN", "program": "dft", "energy_above_hull_meV_per_atom": 51, "magnetic_order": "antiferromagnetic"}, "notes_on_the_results": {"notes": ["In the calculated order, spins are parallel out to 2.59 Å, and opposed in half of the Fe–Fe pairs at 4.56 Å and in none at 5.19 Å. The real crystal's pattern can be another.", "It isn't an altermagnet, since a translation takes one spin's atoms to the other's, which makes the two spins' bands the same at every k-point. Of the orders that were searched, the best altermagnet lies 103 meV per Fe higher. That compares the best order of each sort on the structure and k-points of the search's rougher runs, and so leaves out what each gains by relaxing.", "The remaining notes are on the crystal's structure and ground state.", "In its magnetic order, a distortion strains the crystal by up to 0.7%, which is averaged out in the structure that is given."]}}